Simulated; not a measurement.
{"formula": "Ba6Ru3O14", "space_group": "P3", "property": "relaxed structure and formation energy", "method": {"name": "r²SCAN", "program": "dft", "known_error": "On oxides and halides in our tests, it missed measured formation enthalpies by 0.07 eV per atom and volumes by 1% on average."}, "notes": ["The hull is built from a list of measured and predicted phases of these elements, in the same method. Most of those were relaxed by a learned potential and then loosely by DFT, which in a few left the potential's cell as it was.", "In our tests the cohesive energies of 22 transition metals missed by 0.4 eV per atom on average, and a compound carries its elements' errors in proportion.", "The states at the Fermi level are averaged over about 0.1 eV.", "A label such as Ba1 counts that element's sites, in the structure's order.", "The formation energy is relative to bcc Ba, hcp Ru and O₂ molecules.", "Our list of phases has no other structure of this formula, so none was compared.", "Without a U, r²SCAN can turn an insulating oxide or halide with moments into a metal.", "The calculation leaves out spin–orbit coupling, which is strong on Ru, and can change or remove the moments, and with them the order and any gap.", "r²SCAN can give a metal moments that are too large, or that the real one lacks, and can choose the wrong order."], "caution": "Some of these results are doubtful; see the notes after them.", "structure": {"cell": {"a": 9.552, "c": 5.222}, "sites": [["Ba", "3d", 0.0103, 0.44, 0], ["Ba", "3d", 0.3128, 0.2265, 0.4653], ["Ru", "1a", 0, 0, 0.0241], ["Ru", "1b", "1/3", "2/3", 0.5595], ["Ru", "1c", "2/3", "1/3", 0.7075], ["O", "1a", 0, 0, 0.6834], ["O", "1b", "1/3", "2/3", 0.2186], ["O", "3d", 0.0552, 0.1948, 0.1642], ["O", "3d", 0.1993, 0.7294, 0.6877], ["O", "3d", 0.4681, 0.2713, 0.9159], ["O", "3d", 0.5275, 0.1348, 0.5043]], "relaxed_in": "r²SCAN", "before_relaxation": {"source": "a calculated one from the Alexandria database", "space_group": "P3", "cell": {"a": 9.614, "c": 5.436}, "sites": [["Ba", "3d", 0.0079, 0.4403, 0], ["Ba", "3d", 0.3094, 0.2262, 0.4778], ["Ru", "1a", 0, 0, 0.0358], ["Ru", "1b", "1/3", "2/3", 0.5693], ["Ru", "1c", "2/3", "1/3", 0.6913], ["O", "1a", 0, 0, 0.7029], ["O", "1b", "1/3", "2/3", 0.2376], ["O", "3d", 0.0529, 0.1944, 0.1757], ["O", "3d", 0.1995, 0.7301, 0.7024], ["O", "3d", 0.4669, 0.2698, 0.8982], ["O", "3d", 0.5267, 0.1336, 0.4934]]}}, "values": {"formation_energy_eV_per_atom": -2.134, "energy_above_hull_meV_per_atom": 99, "cohesive_energy_eV_per_atom": 5.22, "band_gap_eV": 0.0, "states_at_fermi_level_per_eV_per_atom": 0.39, "unenhanced_sommerfeld_coefficient_mJ_per_K2_per_mol_of_atoms": 0.92, "density_g_per_cm3": 5.44, "volume_Å3_per_atom": 17.94, "magnetic_order": "ferrimagnetic", "kind_of_order_is_decided_in_this_method": false, "net_moment_μB_per_formula_unit": 0.0, "dimensions_of_bonding": 3, "is_polar": true, "nearest_neighbours_Å": {"Ru–O": 1.78, "Ba–O": 2.56}, "neighbours": {"Ba1 and Ba2": "8 O at 2.56 to 3.16 Å", "Ru1 and Ru2": "4 O at 1.78 to 1.82 Å [RuO₄ tetrahedron, angles 105 to 114°]", "Ru3": "6 O (3 at 1.99 and 3 at 2.00 Å) [RuO₆ octahedron, angles 86 to 94°]", "O1, O2, O3 and O4": "1 Ru at 1.78 to 1.82 Å and 3 Ba at 2.72 to 2.97 Å", "O5": "1 Ru at 2.00 Å and 4 Ba (3 at 2.56 to 2.70 and 1 at 3.16 Å)", "O6": "1 Ru at 1.99 Å and 4 Ba at 2.61 to 2.90 Å"}, "shortest_distances_of_other_pairs_Å": {"Ba–Ru": 3.26, "Ba–Ba": 3.81}, "lowest_mixture_of_other_formulas": [{"formula": "Ba5Ru2O10", "space_group": "C222_1", "share_of_atoms": 0.422, "formation_energy_eV_per_atom": -2.357, "structure_is_by_analogy": true}, {"formula": "Ba4Ru3O12", "space_group": "R-3m", "share_of_atoms": 0.354, "formation_energy_eV_per_atom": -2.063, "structure_is_from": "our own calculations"}, {"formula": "Ba5Ru2O9(O2)", "space_group": "C2/c", "share_of_atoms": 0.224, "formation_energy_eV_per_atom": -2.271, "structure_is_from": "the Materials Project"}], "energy_above_that_mixture_meV_per_atom": 99}, "notes_on_the_results": {"notes": ["DFT reaches this structure both by itself and after a learned potential has taken the relaxation's first steps. No distortion of lower symmetry was looked for, except any that an order of spins or orbitals brings, so the crystal may be unstable against one.", "Another order lies about as low in the rougher runs, and the net moment is small, so the kind of order isn't decided.", "The Ba₅Ru₂O₁₀ in the mixture lies 10 meV per atom below a measured form, which is in space group P6_3/mmc (COD 4030644).", "The relaxed crystal is itself among the listed phases, one from Alexandria.", "A distortion to a lower symmetry strains the crystal by up to 0.5% and shifts atoms by up to 0.08 Å, which is averaged out in the structure that is given.", "Any gap is under 0.05 eV. Its Fermi level lies about 0.1 eV above a gap of about 0.5 eV, with 1 electron between them for every 23 atoms, and about 0.4 eV below a gap of about 0.3 eV, with 3 holes between them for every 23 atoms."]}, "run_times": {"relaxation_and_ground_state": ["The learned potential PET-MAD, first guess at the structure, which DFT may not use (23 atoms): 17 s on 4 vCPUs (AMD EPYC).", "r²SCAN single point, 3 runs (23 atoms): from 59 s (60 k-points, light settings) to 3.0 min (36 k-points, spin-polarised) on 4 vCPUs (Intel Xeon), summing to 6.2 min.", "r²SCAN single point, 29 runs (spin-polarised): from 17 s (23 atoms, 60 k-points, light settings) to 24 min (46 atoms, 144 k-points) on 16 vCPUs, summing to 86 min.", "r²SCAN relaxation, 8 runs (spin-polarised): from 2.7 min (23 atoms, 36 k-points, 11 steps) to 2.0 h (46 atoms, 144 k-points, 7 steps) on 16 vCPUs (AMD EPYC), summing to 7.0 h.", "r²SCAN single point with band energies, 2 runs (23 atoms, 240 k-points, spin-polarised): 5.5 min (bands at 83 k-points) and 6.7 min (bands at 322 k-points) on 16 vCPUs (AMD EPYC).", "Together these used 139 vCPU-hours."]}}